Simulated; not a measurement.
{"reaction": "Pd(allyl)(hfac) → Pd(hfac) + allyl", "what": "Loss of allyl from (allyl)(hexafluoroacetylacetonato)palladium as a radical, in the gas", "ligands": {"allyl": "allyl", "hfac": "hexafluoroacetylacetonato"}, "about": "Each species is calculated as one uncharged molecule in vacuum, in its lowest form found, whatever its form in a real solid, liquid or vapour. Molecules are chosen to fill series, and some have never been made.", "series": ["Loss of allyl from M(allyl)(hfac) as a radical, in the gas", "Loss of allyl from Pd(allyl)Z as a radical, in the gas"], "method": {"program": "The DFT code, in Gaussian basis sets, with all electrons and scalar relativity (X2C).", "structures": "Shapes, conformers and spins were searched with the learned potential OrbMol-v2. The lowest few of each spin were then relaxed in PBE0-D3(BJ), which also gave the harmonic vibrations. That used x2c-TZVPPall on C and H, and the energies' basis on other atoms.", "energies": "Single points on those structures, each with a search for lower electronic states, in x2c-TZVPPall (quadruple zeta from K on) with added diffuse functions, and with no counterpoise correction. Open shells are unrestricted, and so is a singlet where that lowers it. Each species has the spin that is lowest in ωB97M-V, which is the main method. ωB97M(2) is a double hybrid. Its second-order term can fail badly for a partly filled d shell, above all in the first row.", "CCSD(T)": "On restricted Hartree–Fock orbitals, in x2c-TZVPPall, plus MP2's change on going to x2c-QZVPPall with added diffuse functions. Hf to Hg instead have cc-pwCVTZ-PP and cc-pwCVQZ-PP, with core potentials. The valence is correlated, with any shells just under it, and the rest is frozen. It isn't extrapolated to a complete basis. Where CCSD(T)'s reference wasn't Hartree–Fock's lowest determinant, both runs of MP2 kept that reference, by maximum overlap. ", "thermal_terms": "An ideal gas at 1 bar, of rigid rotors with PBE0-D3(BJ)'s unscaled harmonic vibrations. The entropy of modes under about 100 cm⁻¹ is damped by Grimme's formula. Only one conformer counts, so entropies and free energies of floppy molecules are rough. All the methods share these terms, and the spin–orbit shift.", "charges_and_bond_orders": "Intrinsic charges and spin populations come from the DFT code's own form of intrinsic atomic orbitals, and bond orders are Wiberg–Mayer indices in similar orbitals.", "spin_orbit_coupling": "Its shift is that of self-consistent two-component PBE0, in a triple-zeta basis with spin–orbit core potentials on heavy atoms. A light degenerate radical has its first-order lowering instead, and a free F, Cl or Br atom has its hydride's shift plus that lowering (an atom's from the DFT code's built-in PBE atom)."}, "check_against_measurements": "This reaction counts as unchecked, as the check had too few cases like it. On 30 measured transition metals' bond enthalpies (nearly all to F, Cl or methyl, and none of them to Zr or Hf), ωB97M-V is off by a mean of 18 kJ/mol (4.8%), and passes the marks that were set beforehand.", "check_of_the_search": "Of 139 random reactions that were searched again, with 2.5 times the effort and other random starts, 0 of 263 species and 2 of 32 saddles came out over 4 kJ/mol lower. The largest fall in a barrier was 41 kJ/mol (13%). The reaction enthalpies moved by a mean of 0.1 kJ/mol (0.04%). That leaves out 1 whose repeat hadn't ended.", "doubts": ["Some of these results are doubtful; see the notes after them."], "products_less_reactants": {"enthalpy_at_298_K_kJ_per_mol": {"ωB97M-V": 277.7, "PBE0-D3(BJ)": 282.0, "r²SCAN-D4": 297.8, "ωB97M(2)": 317.6, "CCSD(T)": 315.1}, "agreement": "The 5 values agree on its sign. They span 40 kJ/mol, or 14% of ωB97M-V's.", "its_parts_kJ_per_mol": {"ωB97M-V electronic energy": 290.7, "spin–orbit shift": -0.9, "PBE0-D3(BJ) zero-point energy": -15.1, "heating to 298 K": 2.9}, "PBE0-D3(BJ)_entropy_at_298_K_J_per_mol_K": 197, "ωB97M-V_Gibbs_energy_at_1_bar_kJ_per_mol": {"298 K": 219, "500 K": 178, "700 K": 137}, "D3(BJ)_dispersion's_part_of_PBE0's_value_kJ_per_mol": 11.2}, "the_broken_bond_in_PBE0-D3(BJ)": {"ligand": "allyl", "binds": "by 3 of its 3 possible donor atoms", "distances_Å": {"Pd–C": [2.091, 2.091, 2.091]}, "sum_of_those_bonds'_orders": 1.38, "ligand's_intrinsic_charge_e": -0.06, "ligand's_Bader_charge_e": 0.08, "electronic_energy_to_part_the_unrelaxed_fragments_kJ_per_mol": 344, "their_relaxation_afterwards_kJ_per_mol": {"the rest": -3, "the ligand": -45}}, "ceilings_on_the_rate": {"method": "A rough ceiling, as no path was searched: the equilibrium constant, times the rate at which the two products would rejoin if every collision of hard spheres 5 Å across did so, and at most kT/h. A barrier to rejoining, a change of spin or the need to line up makes the real rate lower, perhaps by powers of ten. It's the forward rate alone, in the high-pressure limit, so a small molecule at a reactor's pressure can be far slower, and a surface far faster. The rates aren't checked against measurements, and an error of 10 kJ/mol changes one 8-fold at 300 °C. The methods share their entropies, whose error can be tenfold too, and isn't in the spread.", "200 °C": {"log10_of_the_rate_per_s": {"ωB97M-V": -10.4, "PBE0-D3(BJ)": -10.9, "r²SCAN-D4": -12.6, "ωB97M(2)": -14.8, "CCSD(T)": -14.5}, "spread_across_methods_in_powers_of_ten": 4.4, "in_ωB97M-V": {"set_by": "the products' parting", "ΔH_kJ_per_mol": 277, "log10_of_the_prefactor_of_exp(−ΔH/RT)_per_s": 20.1}}, "300 °C": {"log10_of_the_rate_per_s": {"ωB97M-V": -5.1, "PBE0-D3(BJ)": -5.5, "r²SCAN-D4": -6.9, "ωB97M(2)": -8.7, "CCSD(T)": -8.5}, "spread_across_methods_in_powers_of_ten": 3.6, "in_ωB97M-V": {"set_by": "the products' parting", "ΔH_kJ_per_mol": 276, "log10_of_the_prefactor_of_exp(−ΔH/RT)_per_s": 20.1}}, "400 °C": {"log10_of_the_rate_per_s": {"ωB97M-V": -1.3, "PBE0-D3(BJ)": -1.6, "r²SCAN-D4": -2.9, "ωB97M(2)": -4.4, "CCSD(T)": -4.2}, "spread_across_methods_in_powers_of_ten": 3.1, "in_ωB97M-V": {"set_by": "the products' parting", "ΔH_kJ_per_mol": 275, "log10_of_the_prefactor_of_exp(−ΔH/RT)_per_s": 20.0}}}, "species": [{"species": "Pd(allyl)(hfac)", "name": "(allyl)(hexafluoroacetylacetonato)palladium", "formula": "C8H6F6O2Pd", "spin": "singlet", "spins_tried": ["singlet", "triplet"], "starts_relaxed": {"by the learned potential": 38, "by DFT, until clearly higher": 6}, "in_PBE0-D3(BJ)": {"bonds_to_the_centre": [{"ligand": "allyl", "count": 1, "binds": "by 3 of its 3 possible donor atoms", "distances_Å": {"Pd–C": [2.091, 2.091, 2.091]}, "sum_of_those_bonds'_orders": 1.38, "ligand's_intrinsic_charge_e": -0.06}, {"ligand": "hfac", "count": 1, "binds": "by 2 of its 2 possible donor atoms", "distances_Å": {"Pd–O": [2.074, 2.074]}, "sum_of_those_bonds'_orders": 0.52, "ligand's_intrinsic_charge_e": -0.64}], "angles_degrees": {"O–Pd–O": [90], "O–Pd–allyl": [135]}, "centre's_charge_e": {"intrinsic": 0.71, "Bader": 0.62}, "dipole_moment_D": 4.11, "highest_filled_level_eV": -7.4, "orbital_gap_eV": 5.05, "zero_point_energy_kJ_per_mol": 364.8, "entropy_at_298_K_J_per_mol_K": 549, "strongest_harmonic_infrared_bands_[cm⁻¹,km/mol]": [[1195, 493], [1236, 473], [1282, 423], [1591, 215], [1700, 437]], "atoms_Å": "Pd 0.000 0.000 0.000; C 0.401 1.999 0.466; C -0.001 1.314 1.627; C -1.228 0.630 1.571; H 1.424 2.343 0.374; H -0.330 2.530 -0.136; H 0.722 1.078 2.401; H -2.073 1.066 1.046; H -1.475 -0.092 2.340; F -0.905 -4.637 0.005; C -1.091 -4.037 -1.172; F -0.677 -4.874 -2.125; F -2.402 -3.850 -1.336; C -0.357 -2.685 -1.198; O -0.740 -1.915 -0.291; C 0.602 -2.478 -2.186; C 1.310 -1.287 -2.324; C 2.322 -1.174 -3.478; F 2.406 -2.287 -4.208; F 1.977 -0.177 -4.294; F 3.538 -0.911 -2.997; O 1.250 -0.245 -1.636; H 0.796 -3.273 -2.886"}}, {"species": "Pd(hfac)", "name": "(hexafluoroacetylacetonato)palladium", "formula": "C5HF6O2Pd", "spin": "doublet", "⟨S²⟩_in_ωB97M-V": 0.753, "spins_tried": ["doublet", "quartet"], "starts_relaxed": {"by the learned potential": 30, "by DFT, until clearly higher": 4}, "in_PBE0-D3(BJ)": {"bonds_to_the_centre": [{"ligand": "hfac", "count": 1, "binds": "by 2 of its 2 possible donor atoms", "distances_Å": {"Pd–O": [2.066, 2.066]}, "sum_of_those_bonds'_orders": 0.74, "ligand's_intrinsic_charge_e": -0.62}], "angles_degrees": {"O–Pd–O": [95]}, "centre's_charge_e": {"intrinsic": 0.62, "Bader": 0.65}, "centre's_intrinsic_spin_population": 0.78, "dipole_moment_D": 3.03, "highest_filled_level_eV": -7.28, "orbital_gap_eV": 4.21, "zero_point_energy_kJ_per_mol": 175.9, "entropy_at_298_K_J_per_mol_K": 489, "strongest_harmonic_infrared_bands_[cm⁻¹,km/mol]": [[1198, 508], [1237, 422], [1284, 382], [1533, 302], [1682, 262]], "atoms_Å": "Pd 0.000 0.000 0.000; F 2.029 -0.021 4.251; C 1.773 1.183 3.740; F 2.919 1.692 3.287; F 1.345 1.964 4.732; C 0.759 1.060 2.587; O 1.180 0.327 1.664; C -0.448 1.748 2.707; C -1.480 1.754 1.769; C -2.740 2.581 2.091; F -3.811 1.788 2.113; F -2.670 3.204 3.267; F -2.929 3.506 1.150; O -1.564 1.177 0.661; H -0.597 2.326 3.604"}}, {"species": "allyl", "name": "allyl radical", "formula": "C3H5", "smiles": "[CH2]C=C", "spin": "doublet", "⟨S²⟩_in_ωB97M-V": 0.783}], "notes_on_the_results": {"doubts": ["ωB97M-V's reaction energy is 37 kJ/mol below CCSD(T)'s 328 (both electronic), so the main value is unsure.", "The DFT code warned of allyl in CCSD(T) (reference not lowest), so that method's value is less sure."]}, "run_times": ["search over shapes, conformers and spins, with the learned potential OrbMol-v2, 3 runs (8 to 23 atoms): 24 to 146 s each on 4 vCPUs (AMD EPYC, Intel Xeon).", "PBE0-D3(BJ) relaxations and vibrations, in the DFT code (23 atoms): 1,023 s on 16 vCPUs (AMD EPYC).", "single points in four functionals, with PBE0's charges and bond orders, in the DFT code (23 atoms): 288 s on 16 vCPUs (AMD EPYC).", "PBE0-D3(BJ) relaxations and vibrations, in the DFT code (15 atoms): 2,000 s on 8 vCPUs (AMD EPYC).", "single points in four functionals, with PBE0's charges and bond orders, in the DFT code (15 atoms): 476 s on 8 vCPUs (AMD EPYC).", "PBE0-D3(BJ) relaxations and vibrations, in the DFT code (8 atoms): 36 s on 4 vCPUs (AMD EPYC).", "single points in four functionals, with PBE0's charges and bond orders, in the DFT code (8 atoms): 14 s on 4 vCPUs (AMD EPYC).", "PBE0 single points without and with spin–orbit coupling, in the DFT code, 2 runs (15 to 23 atoms): 55 to 236 s each on 8 vCPUs (AMD EPYC).", "CCSD(T) in a triple-zeta basis, and MP2 in a quadruple-zeta one, in the DFT code, 2 runs (15 to 23 atoms): 64 to 128 s each on one H200.", "PBE0 single points without and with spin–orbit coupling, in the DFT code (8 atoms): 6 s on 4 vCPUs (AMD EPYC).", "CCSD(T) in a triple-zeta basis, and MP2 in a quadruple-zeta one, in the DFT code, 2 runs (8 atoms): 27 to 34 s each on 8 vCPUs (AMD EPYC).", "PBE0-D3(BJ) single points of the two unrelaxed fragments, in the DFT code (15 atoms): 35 s on 8 vCPUs (AMD EPYC)."]}